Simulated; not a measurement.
{"formula": "MgPd14As", "space_group": "Amm2", "property": "orbital make-up of the electronic states", "method": {"name": "r²SCAN, with Löwdin's projections of the states", "program": "our DFT code", "known_error": "In our tests on 61 crystals, our DFT code and VASP agreed within 0.05 eV on a centre and 1 point on a share nine times in ten, but another choice of orbitals often changes a share by 10 to 60% of itself, and typically moves a centre by 0.1 eV, or by 0.3 for an early metal's d and 0.7 for a metal's p."}, "notes": ["Our DFT code projects the states on free atoms' orbitals, made orthogonal by Löwdin's method, and our own script averages over energy, so counts and shares are approximate.", "A shell's centre is the mean energy of the middle 80% of its filled states, over all its element's atoms, and its marks are the means around their 10% and 90% points. Its count includes its share of the bonds, so a formally empty shell has one too.", "Energies are from the Fermi level, and states are counted down to −12 eV, or −17 for As 4s and As 4p. A shell may have gaps between its marks, so its centre is a mean and needn't be a level. Weight in a distant band can pull a mark far out, and the centre too.", "Densities of states are of both spins, and are converged to about 5%, except beside narrow peaks and in dips. Those at the Fermi level are averaged over about 0.1 eV, so beside a steep edge they take in its tail.", "The rest of the states lies in shells that aren't named, such as most elements' outer s, or in no orbital, as between the atoms. Most metals' empty p shells aren't projected on, so their neighbours' counts and shares take in part of that weight."], "values": {"filled_shells": {"Pd 4d": {"electrons_per_atom": 9.3, "centre_eV": -2.53, "lower_mark_eV": -4.5, "upper_mark_eV": -0.5}, "As 4s": {"electrons_per_atom": 1.7, "centre_eV": -11.8, "lower_mark_eV": -12.6, "upper_mark_eV": -3.4}, "As 4p": {"electrons_per_atom": 3.4, "centre_eV": -4.96, "lower_mark_eV": -6.4, "upper_mark_eV": -1.4}}, "states_at_the_fermi_level_per_eV_per_atom": 1.08, "mean_states_per_eV_per_atom_in_ranges_from_the_fermi_level": {"−1.5 to 0 eV": 1.6, "−0.3 to 0 eV": 1.53, "0 to 0.3 eV": 0.74, "0 to 1.5 eV": 0.4}, "shares_at_the_fermi_level_percent": {"Pd 4d": 91, "As 4p": 2, "As 4s": 1, "the rest": 7}, "states_at_the_fermi_level_per_eV_per_atom_of_its_element": {"Pd 4d": 1.12, "As 4s": 0.088, "As 4p": 0.29}}, "structure": {"cell": {"a": 9.021, "b": 5.723, "c": 9.317}, "sites": [["Mg", "2a", 0, 0, 0], ["Pd", "2b", 0.5, 0, 0.1149], ["Pd", "2b", 0.5, 0, 0.6203], ["Pd", "4c", 0.2521, 0, 0.8063], ["Pd", "4c", 0.2553, 0, 0.2974], ["Pd", "4d", 0, 0.2446, 0.2585], ["Pd", "4e", 0.5, 0.2481, 0.3697], ["Pd", "8f", 0.2375, 0.2425, 0.551], ["As", "2a", 0, 0, 0.5262]], "relaxed_in": "r²SCAN", "starting_structure": "a calculated one from the Alexandria database"}, "ground_state": {"method": "r²SCAN", "program": "our DFT code", "energy_above_hull_meV_per_atom": 64, "magnetic_order": "none"}, "notes_on_the_results": {"notes": ["Within 1.5 eV of the Fermi level the density of states, per eV and atom and averaged over about 0.1 eV, is highest (1.91) at −0.80 eV. Within 1.5 eV of the Fermi level it is lowest (0.24) at +0.95 eV."]}, "run_times": {"this_property": ["Our DFT code, r²SCAN single point with density of states (16 atoms, 196 k-points, 1,568-point k-mesh for the density of states): 3.1 min on 16 vCPUs (Intel Xeon)."]}}